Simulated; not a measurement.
{"formula": "RbSrH2F", "space_group": "P4/mmm", "property": "band gap", "method": {"name": "HSE06, without phonons or spin–orbit coupling, but for the values that name the coupling", "program": "dft", "known_error": "In our tests on 150 semiconductors to which it gave 1 to 4 eV, HSE06 missed the measured gap by 0.3 eV on average, and was up to about 1 eV too narrow in ionic ones."}, "values": {"band_gap_eV": 3.73, "gap_type": "direct", "valence_top_at": "M", "conduction_bottom_at": "M", "least_direct_gap_eV": 3.73, "band_gap_with_spin_orbit_eV": 3.71}, "structure": {"cell": {"a": 4.792, "c": 4.722}, "sites": [["Rb", "1a", 0, 0, 0], ["Sr", "1d", 0.5, 0.5, 0.5], ["H", "2e", 0, 0.5, 0.5], ["F", "1c", 0.5, 0.5, 0]], "relaxed_in": "r²SCAN", "starting_structure": "a calculated one from the Alexandria database"}, "ground_state": {"method": "r²SCAN", "program": "dft", "energy_above_hull_meV_per_atom": 70, "band_gap_eV": 3.14, "magnetic_order": "none"}, "notes_on_the_results": {"notes": ["The gap with spin–orbit coupling is HSE06's, less the 0.02 eV that the coupling takes from the gap in r²SCAN on this structure."]}, "run_times": {"this_property": ["HSE06 single point with band energies (5 atoms, 54 k-points, bands at 3 k-points): 7 s on 16 vCPUs (Intel Xeon).", "r²SCAN+SOC single point with band energies (5 atoms, 5×5×5 k-mesh, with a search for the band edges over many further k-points): 3 s on 16 vCPUs (AMD EPYC).", "Together these used 2.7 vCPU-minutes.", "Of these, the runs added for a study of the band edges with spin–orbit coupling (methods run: r²SCAN+SOC) used 48 vCPU-seconds.", "A calculation may also rest on runs that weren't added for it."]}}